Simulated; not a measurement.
{"formula": "Co2NbAl", "space_group": "Fm-3m", "property": "magnetic ground state among collinear orders", "method": {"name": "r²SCAN", "program": "dft", "known_error": "On metals of V to Ni other than oxides and halides in our tests, it told rightly whether a magnet has a net moment or is an antiferromagnet in 82 of 96, made strong magnets' net moments 14% too large on average, and gave moments to 13 of 22 that have no magnetic order."}, "notes": ["The moments are spins alone, and a site's is that within a sphere whose radius is about 0.4 of its atom's shortest bond.", "The polarisation is averaged over about 0.1 eV.", "r²SCAN can give a metal moments that are too large, or that the real one lacks, and can choose the wrong order."], "caution": "Some of these results are doubtful; see the notes after them.", "values": {"magnetic_order": "ferromagnetic", "kind_of_order_is_decided_in_this_method": true, "net_moment_μB_per_formula_unit": 2.0, "magnetisation_T": 0.45, "site_moments_μB": {"Co": 1.2, "Nb": -0.1}, "spin_polarisation_at_fermi_level_percent": 100, "whole_band_gap_of_the_insulating_spin_eV": 0.84, "list_of_orders": [{"order": "parallel spins", "energy_meV_per_magnetic_atom": 0}, {"order": "spins opposed in 1/6 of the Co–Co pairs at 2.97 Å", "energy_meV_per_magnetic_atom": 59}, {"order": "spins opposed in 1/3 of the Co–Co pairs at 2.97 Å", "energy_meV_per_magnetic_atom": 127}, {"order": "spins opposed in half of the Co–Co pairs at 2.97 Å", "energy_meV_per_magnetic_atom": 129}, {"order": "spins opposed in all of the Co–Co pairs at 2.97 Å", "energy_meV_per_magnetic_atom": 318}]}, "measured": ["The measured magnetic order is ferromagnetic, at 2 K, from magnetisation curves, on an annealed ingot (Gui et al., Advanced Science, 2023).", "A real order can be non-collinear, or repeat over a longer distance than any of the few arrangements that are calculated.", "Measured: ordered moment 0.67 μB (for Co).", "Measured: saturation moment per atom 0.338 μB (L2_1).", "Measured: saturation moment per atom 0.338 μB (at 4.2 or 5 K).", "Measured: saturation moment per atom 0.3375 μB."], "structure": {"cell": {"a": 5.935}, "sites": [["Co", "8c", 0.25, 0.25, 0.25], ["Nb", "4a", 0, 0, 0], ["Al", "4b", 0.5, 0.5, 0.5]], "relaxed_in": "r²SCAN", "starting_structure": "a calculated one from the Materials Project"}, "ground_state": {"method": "r²SCAN", "program": "dft", "energy_above_hull_meV_per_atom": 0}, "notes_on_the_results": {"notes": ["By their coarse meshes of k-points, the list's energies can be several meV off.", "This is the lowest state found from eight collinear starts. The list's distances and energies, per Co, are from rougher runs with fewer k-points, on the structure relaxed from parallel spins. With the two compared states relaxed and with the full k-points, the best other state of short period lies 125 meV per Co higher. An order that turns over less often, as with two layers up and two down, lies closer to parallel spins, at +56 meV per Co with the full k-points, but isn't counted as the best other state. The list leaves out further states, from +157 up.", "It is a half-metal, with its gap in the minority spin."]}}